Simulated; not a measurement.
{"compound": "In(C5H10NOS)3", "formula": "C15H30InN3O3S3", "g_per_mol": 511.4, "ligands_with_charges_guessed_from_their_bond_lengths": {"C5H10NOS": "CCN(CC)C(=O)[S-], bound by 1 O and 1 S"}, "crystal": "The start is a measured structure (at 203 K, Horley et al., 1998, doi:10.1039/a806622a; COD 7027084). As it's used here, it's in P-1 and is made of molecules, with 2 C15H30InN3O3S3 in a primitive cell.", "method": "Plane-wave PAW DFT in VASP 6.6.1, at 520 eV, without spin–orbit coupling. rev-vdW-DF2 relaxed the crystal, with its cell and in its starting symmetry unless a mode at Γ proved clearly unstable, and the free molecule. r²SCAN-D4, r²SCAN+rVV10 and, in all but the dearest crystals, PBE0-D4 are single points on those structures. The compound is taken to stay this crystal and to evaporate whole: melting, other crystal forms, the loss of a ligand and decomposition weren't calculated, so a value doesn't show that it can be sublimed. Each molecule is in a cube that keeps it over 9 Å from its images, with a dipole correction. The crystal's k-mesh is 2×2×2 for its energies, in a primitive cell of 9.5×9.7×13.6 Å, and repeats over at least 10.5 Å for its relaxation. PBE0's exact exchange is cut off at 7 Å in both phases. No larger or smaller molecule was tried in the vapour. Every method shares rev-vdW-DF2's harmonic vibrations. The crystal has no thermal expansion or disorder, which overstates the entropy of sublimation and the pressure. The gas is ideal, with one conformer and any mirror image. Above its melting point the real pressure is the liquid's, which is lower. The vibrations come from finite differences, of 0.007 Å in the gas and 0.015 Å in the crystal, in a cell of 330 atoms at one k-point, with Phonopy and no dipole–dipole correction. Imaginary modes count as real, and none as under 8 cm⁻¹. By our own approximation, each group that can turn has a weak further spring, so that its entropy tends to a free rotor's and doesn't grow without limit.", "known_errors": ["In a check against measurements, rev-vdW-DF2 met our marks for enthalpies and temperatures, but missed our mark for changes between like compounds. They're mostly halides, carbonyls, cyclopentadienyls and β-diketonates, with no amide or alkoxide. Some vibrations, single points and gases' shapes were redone after its first scores.", "On 69 measured crystals the enthalpy's mean error was 13% in rev-vdW-DF2, 13% in r²SCAN-D4, 19% in r²SCAN+rVV10 and 11% in PBE0-D4, with biases of +8%, +3%, +17% and +3%. Part of that is the measurements', as two of one compound differ by 13% on average, in the 39 that have several. In rev-vdW-DF2 the change between 92 like pairs was off by 14 kJ/mol (81% of its mean size), with the right sign in 40 of the 53 changes of 10 kJ/mol or more.", "On 29, the kelvins at which a measured pressure is reached were off by 8%, 12%, 8% and 12%, in that order of methods, and the pressures by a mean 1.0, 1.6, 1.0 and 1.7 powers of ten. For the 16 metal-organics, hypothetical packings included, log10 of the calculated pressure over the measured one averaged +1.2, +1.9, +0.1 and +2.4, and 9 M(acac)3's entropies of sublimation were 12 to 20% too high, which r²SCAN+rVV10's high enthalpies offset.", "Hypothetical packings were off by 24% in 25 enthalpies and 15% in 6 temperatures, in rev-vdW-DF2. The worst temperature, ZrBr4's, was off by -44%.", "A second DFT program, our DFT code, repeated 44 early crystals' static energies on the same structures. It differed by a mean 1.5% in r²SCAN+rVV10, but was always lower in rev-vdW-DF2: by 4 to 7% for compounds with carbon, and by up to 18% for halides.", "In small crystals, 680 eV (six tested) or finer grids (five) moved the static energies by 0.6% at most. Another 3 Å on the least vacuum and the mesh's least repeat (eleven) moved them by up to 0.3%, or 2% in SbI3. A larger cell for the vibrations moved six crystals' entropies by up to 1.6%, and their lowest optical modes by up to 7%, but in 39 whose first cell had forces of over 0.04 eV/Å it moved the entropy by up to 6%, and in 17 of those a low mode by 10 to 58%. ", "For a random 30 early molecules of over 35 atoms, a longer search of the gas's shapes, from another seed, gained at most 0.6 kJ/mol (0.3% of the static energy). "], "spin": {"net_unpaired_electrons": "0", "about": "No other spin of the crystal's own molecule was calculated."}, "sublimation": [{"change": "In(C5H10NOS)3, crystal → In(C5H10NOS)3, gas", "static_energy_kJ_per_mol": {"rev-vdW-DF2": 191.3, "r²SCAN-D4": 169.6, "r²SCAN+rVV10": 191.2, "PBE0-D4": 169.4, "range": "21.9 kJ/mol, 12% of their mean size"}, "enthalpy_at_298_K_kJ_per_mol": {"rev-vdW-DF2": 187.0, "r²SCAN-D4": 165.3, "r²SCAN+rVV10": 186.9, "PBE0-D4": 165.1, "range": "21.9 kJ/mol, 12% of their mean size"}, "entropy_at_298_K_and_1_bar_J_per_mol_K": 315, "zero_point_change_kJ_per_mol": -5.2}], "vapour_pressure_over_the_crystal": {"°C": [25, 175, 225, 275], "log10_Pa": {"r²SCAN-D4": [-7.5, 2.1, 4.0, 5.6], "PBE0-D4": [-7.5, 2.2, 4.1, 5.6]}, "K_at_which_it_is_133_Pa_(1_Torr)": {"rev-vdW-DF2": 508, "r²SCAN-D4": 448, "r²SCAN+rVV10": 508, "PBE0-D4": 447, "range": "61 K, 13% of their mean size"}}, "parts_of_the_first_static_energy_kJ_per_mol": {"parting_the_rigid_molecules_in_rev-vdW-DF2": 203.0, "their_relaxing_in_the_gas_in_rev-vdW-DF2": -11.7, "the_D4_term_of_r²SCAN-D4": 100.0, "the_D4_term_of_PBE0-D4": 169.5}, "in_rev-vdW-DF2": {"mean_bonds_Å": {"measured": {"In–O": 2.283, "In–S": 2.507}, "relaxed_crystal": {"In–O": 2.321, "In–S": 2.546}, "gas": {"In–O": 2.278, "In–S": 2.566}}, "crystal": {"density_g_per_cm3": 1.55, "short_contacts_between_molecules_Å": {"O···H": 2.26, "S···H": 2.71, "C···H": 2.72}, "lowest_optical_modes_at_Γ_cm-1": "22 30 39 42 43 48 51 52 54 56 60 61", "space_group": "P-1", "hall_symbol": "-P 1", "cell_Å_and_degrees": [9.511, 9.668, 13.588, 81.041, 78.293, 63.906], "fractional_sites": "In 0.0897 0.2347 0.2699; S 0.2598 0.1667 0.4102; S 0.1881 0.0264 0.1475; S 0.8341 0.4574 0.3315; O 0.2915 0.3104 0.2327; O 0.0158 0.0327 0.3256; O 0.9623 0.4149 0.1425; N 0.4985 0.2432 0.3182; N 0.0846 0.8149 0.2469; N 0.7165 0.6175 0.1632; C 0.3576 0.2475 0.3123; C 0.0870 0.9522 0.2491; C 0.8396 0.4998 0.2001; C 0.6968 0.1914 0.1620; C 0.5395 0.2779 0.4863; C 0.1277 0.6509 0.4074; C 0.0204 0.7688 0.0909; C 0.5884 0.8562 0.2553; C 0.6205 0.5987 0.0111; C 0.5794 0.3110 0.2348; C 0.5827 0.1679 0.4048; C 0.0098 0.7500 0.3359; C 0.1473 0.7257 0.1575; C 0.5749 0.7158 0.2284; C 0.7207 0.6552 0.0537; H 0.7711 0.2394 0.1090; H 0.6349 0.1546 0.1186; H 0.7768 0.0886 0.2032; H 0.6094 0.2165 0.5478; H 0.4128 0.3206 0.5176; H 0.5669 0.3773 0.4561; H 0.0719 0.5936 0.4685; H 0.1660 0.7226 0.4412; H 0.2330 0.5604 0.3678; H 0.0632 0.6927 0.0287; H 0.9842 0.8889 0.0584; H 0.9150 0.7574 0.1353; H 0.4775 0.9293 0.3008; H 0.6094 0.9264 0.1868; H 0.6858 0.8212 0.2992; H 0.4953 0.6515 0.0457; H 0.6640 0.4725 0.0243; H 0.6273 0.6293 0.9294; H 0.6418 0.3589 0.2696; H 0.4894 0.4069 0.1957; H 0.7107 0.1231 0.3759; H 0.5564 0.0681 0.4352; H 0.9626 0.6798 0.3085; H 0.9098 0.8453 0.3746; H 0.1920 0.6023 0.1841; H 0.2486 0.7472 0.1154; H 0.5545 0.6451 0.2967; H 0.4733 0.7538 0.1878; H 0.8446 0.6038 0.0173; H 0.6766 0.7821 0.0403"}, "gas": {"In(C5H10NOS)3": {"search": "The learned potential OrbMol-v2 relaxed 40 shaken starts, with any groups turned, and no other isomer tried. DFT relaxed the shape that it has in the crystal's start, and the potential's lowest. They ended within 0.3 kJ/mol.", "ligand_atoms_at_bonding_distance": "In has 3 O and 3 S", "dipole_D": 1.55, "symmetry_within_0.3_Å": {"symmetry_number": 1, "is_chiral": true}, "lowest_modes_cm-1": "10 14 22 23 30 31 50 53 59 68 69 74", "structure_Å": "In -0.089 0.122 0.124; S 0.476 1.672 2.106; S -0.072 -2.247 1.091; S -0.857 1.751 -1.696; O 2.115 0.626 0.336; O -2.145 -0.683 0.713; O 0.210 -0.621 -2.008; N 3.161 1.919 1.886; N -2.680 -2.679 1.665; N -0.292 0.402 -3.976; C 2.035 1.375 1.377; C -1.764 -1.827 1.158; C -0.264 0.398 -2.627; C 5.098 0.368 1.767; C 3.051 4.258 2.722; C -4.448 -1.514 2.963; C -2.424 -5.095 1.140; C 0.253 2.526 -5.147; C -0.824 -1.843 -4.899; C 4.448 1.644 1.236; C 3.163 2.775 3.072; C -4.093 -2.281 1.692; C -2.328 -3.996 2.195; C -0.826 1.519 -4.754; C 0.234 -0.759 -4.706; H 6.073 0.204 1.283; H 4.456 -0.498 1.558; H 5.264 0.427 2.854; H 3.081 4.870 3.636; H 2.103 4.455 2.202; H 3.880 4.578 2.071; H -5.517 -1.252 2.967; H -3.863 -0.585 3.020; H -4.240 -2.113 3.863; H -2.176 -6.072 1.582; H -1.718 -4.896 0.320; H -3.439 -5.159 0.720; H -0.183 3.337 -5.750; H 1.047 2.049 -5.741; H 0.706 2.967 -4.247; H -1.698 -1.455 -5.445; H -1.160 -2.220 -3.923; H -0.409 -2.685 -5.473; H 5.096 2.518 1.411; H 4.273 1.561 0.155; H 4.096 2.573 3.624; H 2.327 2.468 3.716; H -4.693 -3.201 1.607; H -4.290 -1.663 0.806; H -3.008 -4.204 3.039; H -1.309 -3.939 2.603; H -1.610 2.007 -4.158; H -1.310 1.095 -5.650; H 1.089 -1.157 -4.143; H 0.605 -0.393 -5.676"}}}, "doubts": ["Some of these results are doubtful; see the notes after them."], "notes_on_the_results": {"doubts": ["Free In(C5H10NOS)3 has 2 modes under 15 cm⁻¹ in size. Unless it's only a group's turning, such a mode swings too far in the harmonic model, and each may overstate the pressure two to four times."]}, "run_times": ["r²SCAN single point on a molecule, to choose its spin, in VASP (55 atoms): 113 s on 16 vCPUs (Intel Xeon).", "rev-vdW-DF2 relaxation of a crystal and its cell in VASP (110 atoms): 1,007 s on 16 vCPUs (AMD EPYC).", "rev-vdW-DF2 force constants of a crystal by finite differences in VASP, 28 runs (330 atoms): 2,102 to 3,642 s each on 32 vCPUs (AMD EPYC, Intel Xeon).", "phonons and free energies from the force constants, in Phonopy (110 atoms): 5 s on 4 vCPUs (Intel Xeon).", "single points on a crystal, up to r²SCAN+rVV10, in VASP (110 atoms): 902 s on 16 vCPUs (AMD EPYC).", "single points on a crystal, up to PBE0, in VASP (110 atoms): 4,794 s on 32 vCPUs (AMD EPYC).", "rev-vdW-DF2 single point on a molecule in its crystal's shape, in VASP (55 atoms): 530 s on 16 vCPUs (Intel Xeon).", "a search of a molecule's shapes, with the learned potential OrbMol-v2 (55 atoms): 100 s on 8 vCPUs (Intel Xeon).", "rev-vdW-DF2 relaxation of a molecule in VASP, 2 runs (55 atoms): 1,384 to 2,580 s each on 16 vCPUs (AMD EPYC).", "rev-vdW-DF2 force constants of a molecule by finite differences in VASP, 10 runs (55 atoms): 2,966 to 4,373 s each on 16 vCPUs (AMD EPYC, Intel Xeon).", "single points on a molecule, up to r²SCAN+rVV10, in VASP (55 atoms): 1,068 s on 16 vCPUs (AMD EPYC).", "single points on a molecule, up to PBE0, in VASP (55 atoms): 2,938 s on 16 vCPUs (Intel Xeon)."]}